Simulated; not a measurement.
{"formula": "ScMoO4", "space_group": "Pbcn", "property": "magnetic ordering temperature, exchange couplings and magnons", "method": {"name": "r²SCAN+U (U = 2.7 eV on Mo) fit to collinear orders' energies, with a classical Monte Carlo", "program": "The DFT code and UppASD 6.0.2", "known_error": "On oxides and fluorides with a U it was mostly too low, and came within a quarter of the measured ordering temperature for 7 of 9 in our first test but only 1 of 11 in a second, where it gave 0.1 to 2 times the measured one, and it was far too high for a ferromagnetic iodide."}, "notes": ["The couplings are from the energies of collinear orders, with the relaxed crystal held. 19 runs were made, in cells of up to 48 atoms. The k-meshes have 16 to 36 points.", "The magnons are from linear spin-wave theory without anisotropy.", "The Curie–Weiss temperature is much rougher than an ordering temperature, and can have the wrong sign where couplings compete.", "A coupling's neighbours are the number of such pairs that an atom of its first site has, on average.", "With the same couplings, quantum spins S would have mean-field and Curie–Weiss temperatures (S + 1)/S times as large as these classical ones.", "With a U the couplings and magnons may still be too strong. Classical spins order too low, which can hide that in the temperature.", "The remaining notes are on the crystal's structure and ground state.", "The gap in r²SCAN+U may be too narrow, but a U on Mo or W can also open a gap in a crystal that is really a metal.", "r²SCAN+U can choose the wrong magnetic order, or give one to a crystal that really has none.", "A U can give moments to a compound with one d electron that really has none, as it does the metal SrVO₃, and VO₂, whose ions really pair."], "structure": {"cell": {"a": 4.747, "b": 5.75, "c": 10.144}, "sites": [["Sc", "4a", 0, 0, 0], ["Mo", "4c", 0, 0.3385, 0.25], ["O", "8d", 0.2041, 0.281, 0.0925], ["O", "8d", 0.2389, 0.0553, 0.3263]], "relaxed_in": "r²SCAN+U (U = 2.7 eV on Mo)", "starting_structure": "a calculated one from the Alexandria database"}, "values": {"neel_temperature_K": 59, "mean_field_temperature_K": 97, "curie_weiss_temperature_K": 88, "model_keeps_the_order": true, "magnon_bandwidth_meV": 97, "fastest_magnon_speed_km_per_s": 4.4, "slowest_magnon_speed_km_per_s": 1.6, "mean_spins_with_what_they_induce_μB": {"Mo": 1.0}, "chief_couplings": [{"pair": "Mo–Mo", "distance_Å": 3.73, "neighbours": 4, "spins": "parallel", "J_meV": 5.91}, {"pair": "Mo–Mo", "distance_Å": 4.75, "neighbours": 2, "spins": "parallel", "J_meV": 0.23}, {"pair": "Mo–Mo", "distance_Å": 5.69, "neighbours": 4, "spins": "opposed", "J_meV": 0.02}, {"pair": "Mo–Mo", "distance_Å": 5.75, "neighbours": 2, "spins": "parallel", "J_meV": -0.29}, {"pair": "Mo–Mo", "distance_Å": 6.39, "neighbours": 2, "spins": "opposed", "J_meV": -0.07}, {"pair": "Mo–Mo", "distance_Å": 7.19, "neighbours": 2, "spins": "opposed", "J_meV": -0.56}, {"pair": "Mo–Mo", "distance_Å": 7.33, "neighbours": 4, "spins": "opposed", "J_meV": 0.03}, {"pair": "Mo–Mo", "distance_Å": 7.46, "neighbours": 4, "spins": "parallel", "J_meV": 0.09}]}, "ground_state": {"method": "r²SCAN+U", "program": "dft", "energy_above_hull_meV_per_atom": 37, "magnetic_order": "antiferromagnetic"}, "notes_on_the_results": {"notes": ["They are fitted to E = −Σ J e·e over pairs of unit vectors, so a positive J favours parallel spins. There are 9 couplings, out to 7.5 Å, which take in those of longer bonds. Of the couplings, 1 is too small to tell from none, and taken as none. The fit has no separate term for one bond within that reach. The fit misses the energies by 0.03 meV per spin, where those energies span 25 meV per spin.", "All of one atom's couplings add up to: Mo +25.0 meV. In such a sum each counts as positive where it favours this order. In the model, parallel spins lie 1.1 meV per spin above this order, with the structure held.", "In the model this order is stable against every small turn, so no spiral, canting or other order lies lower."]}, "run_times": {"this_property": ["r²SCAN+U single point, 4 runs (24 atoms, 36 k-points, spin-polarised): 23 to 37 s each on 4 vCPUs (AMD EPYC), summing to 1.9 min.", "r²SCAN+U single point, 15 runs (48 atoms, 16 k-points, spin-polarised): 14 to 26 s each on 16 vCPUs, summing to 5.2 min.", "UppASD, classical Heisenberg Monte Carlo temperature scan with the model's ground state and spin waves (4 spins and 48 couplings per cell, supercells of some thousands of spins): 28 s on 16 vCPUs (AMD EPYC).", "Together these used 98 vCPU-minutes."]}}